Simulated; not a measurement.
{"formula": "CuAu14Ga", "space_group": "Amm2", "property": "plasma frequency and Fermi velocity", "method": {"name": "r²SCAN", "program": "The DFT code and BoltzTraP2 26.3.1", "known_error": "In our tests on 28 metals, its plasma frequencies missed the measured ones by 13% in the median and were mostly too high, most of all in the magnets Fe and FeSn, at 1.7 and 2.6 times the measured."}, "notes": ["BoltzTraP2 interpolated the bands from 6444 irreducible k-points. The sums over the Fermi surface are at 300 K, without spin–orbit coupling. The plasma frequency is Drude's, unscreened. All electrons are taken to have one mean free path λ, which isn't calculated. Correlations that make electrons heavier are left out."], "structure": {"cell": {"a": 9.436, "b": 5.852, "c": 9.92}, "sites": [["Cu", "2a", 0, 0, 0], ["Au", "2b", 0.5, 0, 0.1506], ["Au", "2b", 0.5, 0, 0.6523], ["Au", "4c", 0.2481, 0, 0.8264], ["Au", "4c", 0.2524, 0, 0.3231], ["Au", "4d", 0, 0.2477, 0.2587], ["Au", "4e", 0.5, 0.25, 0.9052], ["Au", "8f", 0.2331, 0.2504, 0.0722], ["Ga", "2a", 0, 0, 0.5015]], "relaxed_in": "r²SCAN", "starting_structure": "a calculated one from the Alexandria database"}, "values": {"plasma_frequency_eV": 6.38, "rms_fermi_velocity_1e5_m_per_s": 9.64, "resistivity_times_mean_free_path_1e-16_ohm_m2": 12.4, "lowest_plasma_frequency_eV": 6.15, "highest_plasma_frequency_eV": 6.78, "resistivity_times_mean_free_path_along_best_axis_1e-16_ohm_m2": 11.3, "resistivity_times_mean_free_path_along_worst_axis_1e-16_ohm_m2": 13.2}, "ground_state": {"method": "r²SCAN", "program": "dft", "energy_above_hull_meV_per_atom": 26, "magnetic_order": "none"}, "notes_on_the_results": {"notes": ["The plasma frequency is 6.78 eV along b, 6.18 along c and 6.15 along a, with a root mean square of 6.38. On their own k-mesh, these sums have 0.29 states per eV and atom at the Fermi level.", "The resistivity times λ is 11.3 × 10⁻¹⁶ Ω m² along b, 12.9 along a and 13.2 along c, with a harmonic mean of 12.4."]}, "run_times": {"this_property": ["r²SCAN single point with band energies, 25 runs (16 atoms, 180 k-points): from 13 s (bands at 60 k-points) to 3.5 min (bands at 585 k-points) on 16 vCPUs, summing to 42 min.", "BoltzTraP2, band interpolation and Boltzmann transport, 5 runs (16 atoms, 7 bands): from 5 s (60 irreducible k-points) to 38 s (2,371 irreducible k-points) on 4 vCPUs (AMD EPYC), summing to 75 s.", "BoltzTraP2, band interpolation and Boltzmann transport (16 atoms, 7 bands, 6,444 irreducible k-points): 2.4 min on 32 vCPUs (Intel Xeon).", "Together these used 13 vCPU-hours."]}}